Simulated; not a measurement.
{"formula": "CrHfN2", "space_group": "R-3m", "property": "optical response and colour of a metal", "method": {"name": "r²SCAN", "program": "dft", "known_error": "In our tests on 21 metals, its reflectance near 633 nm missed the measured one by 4 percentage points in the median, but by 19 to 28 in copper, TiN and AuAl₂, and in an earlier test by 38 in VN."}, "notes": ["The spectrum is that of independent particles, without local fields or spin–orbit coupling. The free electrons' damping isn't calculated, but taken as 0.1 eV. The transitions between bands are smeared by 0.1 eV, and their lifetimes, which would smooth peaks and dips, are left out.", "A reflectance is a flat surface's at normal incidence, and the colour is that of its mirror reflection in daylight. They and ε are means over polarisations. The film is free-standing and has that mean ε, and the sunlight is AM1.5G. The sphere is far smaller than the wavelength, and a value for a range is a mean over photon energy. The dip is the lowest clear local minimum from 390 to 750 nm, and its place is only rough.", "These are the figures of the magnetic order that is given, and can change much with that order. The plasma energy and colour can be far off if the moments are false.", "The lowest plasmon is taken as the first energy at which ε₁ rises through zero with an ε₂ under 2, or under 5 if that zero is sharp. The strongest peak of energy loss can lie far higher. Over 8 eV ε₁ often grazes zero, so the plasmon can be many eV wide, and another zero could have counted. Its energy hasn't been tested against measurement.", "The remaining notes are on the crystal's structure and ground state.", "r²SCAN can give a metal moments that are too large, or that the real one lacks, and can choose the wrong order.", "r²SCAN puts the magnetic metals Cr, Fe and Co too low in energy beside many of their compounds, so this crystal's energy above the hull may be too high."], "values": {"unscreened_plasma_energy_of_free_electrons_eV": 5.61, "least_unscreened_plasma_energy_over_polarisations_eV": 5.51, "polarisation_of_plasmon_and_onset": "none, as they are those of the mean ε", "lowest_plasmon_eV": 15.08, "interband_onset_eV": null, "reflectance_percent": {"450 nm": 22, "550 nm": 30, "633 nm": 22, "650 nm": 21}, "permittivity_at_633_nm": {"ε1": 2.8, "ε2": 4.2}, "dip_in_reflectance": {"wavelength_nm": 660, "reflectance_percent": 21}, "interband_ε2": {"0.5 eV": 25, "0.75 eV": 8.9, "1 eV": 3.5, "1.25 eV": 2.7, "1.5 eV": 2.4, "2 eV": 4.2, "3 eV": 5.3, "5 eV": 7.7}, "colour_CIELAB": {"L*": 59, "a*": -11, "b*": 7, "C*": 13}, "sunlight_absorbed_by_an_opaque_piece_percent": 47, "daylight_through_a_10_nm_film_percent": 55, "width_of_hyperbolic_range_eV": 0.0, "absorption_of_a_small_sphere_in_water_um2_per_um3": {"400 to 700 nm": 17, "700 to 1350 nm": 19}, "mean_interband_ε2_from_800_to_2500_nm": 6.4}, "structure": {"cell": {"a": 3.131, "c": 14.413}, "sites": [["Cr", "3a", 0, 0, 0], ["Hf", "3b", 0, 0, 0.5], ["N", "6c", 0, 0, 0.2551]], "relaxed_in": "r²SCAN", "starting_structure": "a calculated one from the Alexandria database"}, "ground_state": {"method": "r²SCAN", "program": "dft", "energy_above_hull_meV_per_atom": 65, "magnetic_order": "ferromagnetic"}, "notes_on_the_results": {"notes": ["The free electrons' plasma energy is 5.61 eV (5.5 across c and 5.8 along c). The mean ε₁ first rises through zero at 1.78 eV, but with an ε₂ of 3.3 that is too damped to count as a plasmon. With such a loss a zero counts only if its width is under a fifth of its energy, and this one's width is 0.38 eV. The lowest zero that is sharp, or has little loss, is the plasmon at 15.08 eV. By axis, the lowest plasmons are: none under 8 eV (a zero at 1.81 eV is too damped) across c and 1.73 eV along c.", "Up to 8 eV, the mean ε₂ of the transitions between bands has local peaks of 7.0 at 2.3 eV and 8.7 at 6.6 eV. It is already over 1 at 0.3 eV, the lowest energy that is looked at, so no onset is given. A clear window, in which it stays under 1 just above the plasmon, is looked for only where the plasmon lies under 5 eV.", "At 633 nm, depending on the polarisation, it reflects 21% across c and 23% along c, a contrast of 2 points.", "Between 0.5 and 5 eV, a small sphere of it in water absorbs with its most prominent peak at 1.59 eV, where its cross-section for each volume is 53 μm² per μm³ and ε is −3.3 + 2.8i for the polarisation that absorbs most. The sphere's plasmon needs ε₁ near −3.5 and a small ε₂.", "From 7.55 eV to 7.83 eV, ε₁ is negative for one polarisation and positive for another, and that is the widest of several such stretches. But to count as hyperbolic it has to be larger in size than ε₂ in both, and no such range is 0.05 eV wide. Within that stretch it comes nearest at 7.62 eV, where ε is −0.56 + 8.0i across c and 0.46 + 6.8i along c."]}, "run_times": {"this_property": ["r²SCAN single point with independent-particle optics (4 atoms, 5,292 k-points, 53 bands, k·p interpolation between the k-points, spin-polarised): 2.1 min on 4 vCPUs (AMD EPYC)."]}}